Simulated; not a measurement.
{"step": "Al(CH3)2Cl* → Al(CH3)2* + Cl*", "covered_by": "CH3*, 10 in the cell, or 6.8 a nm²", "face": "θ-CuAl₂(001)", "about": "Part of a network of reactions for the thermal atomic layer deposition of CuAl2 on itself. The slab was cut from the crystal at rev-vdW-DF2's lattice (a = 6.044, c = 4.870 Å), and is 7.1 Å thick, with its lowest 55% of atoms held and Al outermost. In rev-vdW-DF2 it had the lowest surface energy of 29 endings of 9 low-index faces that aren't polar, each in its smallest cell, at chemical potentials midway between those of the film's equilibria with its two neighbouring solids. In rev-vdW-DF2's tests of this slab with Cl, CO and an adatom, a finer k-mesh than the energies' moved an energy of adsorption by up to 0.07 eV (5.8%), a wider cell (where the site was the same) by 0.02 eV (1.8%), and more held layers by 0.10 eV (8.0%), where the percentages are of those energies' mean size. The film is taken to be this form of the crystal, though it may grow in another, or be amorphous.", "method": "Plane-wave PAW DFT in our DFT code. rev-vdW-DF2 made the structures and vibrations, from starts that learned potentials proposed, and r²SCAN+rVV10, optB88-vdW and RPBE are single points on those structures. optB88-vdW is close kin to rev-vdW-DF2, so their agreement shows little. RPBE has no dispersion, so it binds large fragments too weakly, to the slab and to each other. A star marks what is adsorbed. Energies are electronic, with no zero-point energy unless they say so. PET-MAD ran with D3 dispersion. The slab is Al64Cu24, with its lowest 48 atoms held, in a cell of 1.46 nm² by 25 Å, with a dipole correction. Its k-mesh is 3×3 for structures and 3×3 for energies, which are extrapolated from a Gaussian smearing of 0.2 eV. Each energy had a search for lower electronic states. rev-vdW-DF2's also tested for a magnet, and the other methods have spin only where it found one. In a bond or a structure the slab's atoms are marked (s) and the layer's (l), and z is from the slab's highest atom under the layer alone. Atoms count as bonded within 1.22 times the sum of their covalent radii plus 0.1 Å, and hollows of different stacking aren't told apart. Wavenumbers are with the slab held still, so by the reduced mass the stretch of a bond to one of its atoms is too low, by up to about half where that atom is much the lighter. The layer is held still too, so the stretch of a heavy atom's bond to one of its light atoms can be several times too low. The layer's copies are spectators, and whatever the equation names is added to them. Every structure has that same count, which stay whole on the slab but are arranged anew, and its energy is taken against the layer alone, as its own search arranged it, which needn't be the lowest way. What is added can squeeze the spectators into the rest of a small cell, which can cost more than on a wide face at this coverage. Only a metal atom that is added, bare or in a complex, may bond to spectators, and not if one of its ligands is their like. Any other bond to one counts as another species, and so as another step. Whether such a layer would form, or last at a process's temperature, isn't tested here. Each reactant and product is at its lowest found, in a cell of its own with the whole layer. But Al(CH3)2Cl* was sought by landing the free molecule, so a lower form may lie behind a barrier. A path may pass through such a form, and the values still count from the given one.", "the_layer_alone_in_rev-vdW-DF2": {"copies_by_their_bonds": {"C to 1 Al": 10}, "it_rebuilds_the_face": "It moves atoms of the slab by up to about 0.9 Å."}, "search": "The learned potential PET-MAD began 18 scans and 40 guesses with the bonds half made, tried tops in 64 further arrangements of the spectators, and refined the lowest. DFT tried 3 of its lowest paths, and a lower one may exist. Moves between sites, of the spectators too, are taken to be faster than the step.", "known_errors": ["Against 15 barriers of small molecules on Ru, Rh, Ir and NiAl, derived from measurements (three are those of functionals that match molecular beams, one of them RPBE), the mean absolute error was 0.41 eV (46% of the mean size) in rev-vdW-DF2, 0.50 (55%) in r²SCAN+rVV10, 0.35 (39%) in optB88-vdW and 0.16 (18%) in RPBE. On average rev-vdW-DF2 put the 7 from the gas 0.56 eV (77%) too low, the 5 splittings on the surface 0.29 eV (31%) too low and the 3 recombinations 0.28 eV (22%) too high. In rev-vdW-DF2, 29 differences between them of over 0.2 eV (0.87 on average) were 58% off, and 86% had the right sign. So rev-vdW-DF2 missed our pass mark (0.2 eV and 25%, with differences under 50% off and 85% right in sign). RPBE met it. Trends between faces are barely tested. No measured case had a halogen, a precursor or a large ligand, or was on Mo or a silicide.", "In all 26 whole reactions that were checked against tabulated enthalpies (of metal halides, carbonyls and RuO₄), all four methods put the way from the gaseous precursor to the film too far uphill, by a mean 1.6 to 1.9 eV a molecule (47% to 57% of the mean size). Their spread doesn't show this error, and how it's shared among the steps is unknown.", "That check is of clean faces. Among spectators only two values were checked, water's binding among O on Ru and CO's barrier to burning among O on Rh (with 0.44 of a layer, against the measured 0.5), and the mean absolute error was 0.18 eV (20% of the mean size) in rev-vdW-DF2, 0.33 (37%) in r²SCAN+rVV10, 0.18 (21%) in optB88-vdW and 0.27 (30%) in RPBE. These are too few for a pass.", "A lower arrangement may exist. A fragment that is no step's reactant has seldom had such a start.", "Of 161 random states and tops on covered faces, a search twice as long from another seed found one lower by over 0.1 eV for 29 (18%), by 1.12 eV at most, and only a higher one for 25. It found one for 1 of the 2 that had none.", "In 14 random cases with no spin in the narrower cells, VASP's r²SCAN+rVV10 gave the saddles' heights over their two ends within 0.008 eV of this program's on average (1.0% of their mean size), and 0.04 eV at worst."], "outcome": "The top is a saddle that was converged on DFT's forces, with a negative curvature along its mode. DFT relaxations from its two sides gave the structures before and after it. Those could stop at 0.05 eV/Å, so either may be a shelf and no true minimum. The saddle's mode hardly changes the reacting Al–Cl distance, so it's mainly another motion, such as a turn, a slide or an approach to the slab.", "top_above_the_reactants_eV": {"covered": {"rev-vdW-DF2": 0.92, "r²SCAN+rVV10": 0.74, "optB88-vdW": 1.08, "RPBE": 2.09, "range": "1.35 eV, 112% of their mean size (0.34 eV without RPBE)"}, "clean": {"rev-vdW-DF2": 0.41, "r²SCAN+rVV10": 0.51, "optB88-vdW": 0.42, "RPBE": 0.37}}, "top_above_the_free_molecule_eV": {"covered": {"rev-vdW-DF2": 0.37, "r²SCAN+rVV10": 0.12, "optB88-vdW": 0.39, "RPBE": 2.25, "range": "2.13 eV, 272% of their mean size (0.27 eV without RPBE)", "signs": "agree"}, "clean": {"rev-vdW-DF2": -0.92, "r²SCAN+rVV10": -0.94, "optB88-vdW": -0.97, "RPBE": -0.2}}, "top_above_the_products_eV": {"covered": {"rev-vdW-DF2": 0.35, "r²SCAN+rVV10": 0.41, "optB88-vdW": 0.38, "RPBE": 0.54, "range": "0.19 eV, 45% of their mean size (0.06 eV without RPBE)"}, "clean": {"rev-vdW-DF2": 0.07, "r²SCAN+rVV10": 0.18, "optB88-vdW": 0.03, "RPBE": 0.04}}, "reaction_energy_eV": {"covered": {"rev-vdW-DF2": 0.57, "r²SCAN+rVV10": 0.32, "optB88-vdW": 0.7, "RPBE": 1.56, "range": "1.24 eV, 157% of their mean size (0.38 eV without RPBE)", "signs": "agree"}, "clean": {"rev-vdW-DF2": 0.34, "r²SCAN+rVV10": 0.33, "optB88-vdW": 0.38, "RPBE": 0.33}}, "rise_of_the_top_from_the_clean_face_eV": {"rev-vdW-DF2": 1.29, "r²SCAN+rVV10": 1.06, "optB88-vdW": 1.36, "RPBE": 2.45, "range": "1.39 eV, 90% of their mean size (0.30 eV without RPBE)", "signs": "agree"}, "entrance": {"about": "A rough estimate of what it costs to get through the layer. PET-MAD pressed the molecule through the layer onto the slab and lifted it off in several ways, and DFT relaxed only the highest point of the lowest one or two, with the height of its centre held and springs that keep its bonds from stretching far, which can raise it. A point whose layer then moved by over 0.8 Å is passed over, so the easiest way in may be lower. It lay 2.8 Å from the slab. That is no saddle, it includes any rearranging of the layer, and the factor has no entropy. The layer moved by up to 0.8 Å in that relaxation, so a point further in may lie higher.", "above_the_free_molecule_eV": {"rev-vdW-DF2": 0.18, "r²SCAN+rVV10": 0.18, "optB88-vdW": 0.07, "RPBE": 1.61, "range": "1.54 eV, 302% of their mean size (0.11 eV without RPBE)", "signs": "agree"}, "°C": [200, 300, 400], "log10_Boltzmann_factor": {"rev-vdW-DF2": [-2.0, -1.6, -1.4], "r²SCAN+rVV10": [-1.9, -1.6, -1.4], "optB88-vdW": [-0.8, -0.7, -0.6], "RPBE": [-17.2, -14.2, -12.1], "range": [16.4, 13.5, 11.5], "range_without_RPBE": [1.2, 0.9, 0.8]}}, "rates": {"about": "By transition-state theory, at kT/h over the highest in free energy of the top and the two sides, with no tunnelling, diffusion or count of equivalent paths. Where two fragments meet, a constant is per site, and is to be multiplied by both coverages. The adsorbate's atoms vibrate harmonically on a rigid slab, with imaginary modes and those under 50 cm⁻¹ raised to that, which understates the entropy of what is loosely bound. They leave out the layer's own vibrations and the entropy of its arrangements.", "°C": [200, 300, 400], "forward": {"rev-vdW-DF2_zero_point_change_to_the_top_eV": 0.0, "rev-vdW-DF2_prefactor_over_the_top_at_300_°C_per_s": "7.7e+10", "log10_rate_constant_per_s": {"rev-vdW-DF2": [1.1, 2.8, 4.0], "r²SCAN+rVV10": [3.0, 4.4, 5.4], "optB88-vdW": [-0.6, 1.4, 2.8], "RPBE": [-11.4, -7.5, -4.8], "range": [14.4, 11.9, 10.2], "range_without_RPBE": [3.6, 3.0, 2.6]}}, "backward": {"rev-vdW-DF2_zero_point_change_to_the_top_eV": 0.0, "rev-vdW-DF2_prefactor_over_the_top_at_300_°C_per_s": "1.4e+12", "log10_rate_constant_per_s": {"rev-vdW-DF2": [8.4, 9.0, 9.5], "r²SCAN+rVV10": [7.7, 8.5, 9.0], "optB88-vdW": [8.1, 8.8, 9.3], "RPBE": [6.4, 7.4, 8.1], "range": [2.0, 1.6, 1.4], "range_without_RPBE": [0.7, 0.5, 0.5]}}, "from_the_gas": {"about": "Of an ideal gas that is trapped at every collision, and then either leaves or takes this step, on 15 sites a nm². It assumes a free way to where the path begins, which may be a ready hole in the layer, so the real chance may be orders of magnitude lower, as by the entrance's factor.", "collisions_per_site_and_s_at_10_Pa": [8400.0, 7600.0, 7000.0], "log10_chance_per_collision_if_the_way_in_is_free": {"rev-vdW-DF2": [-10.7, -9.9, -9.2], "r²SCAN+rVV10": [-8.1, -7.7, -7.3], "optB88-vdW": [-10.9, -10.0, -9.4], "RPBE": [-30.8, -26.4, -23.3], "range": [22.7, 18.7, 16.0], "range_without_RPBE": [2.8, 2.3, 2.1]}}}, "in_rev-vdW-DF2": {"apart": {"Al(CH3)2Cl*": "it lies clear of the slab", "Al(CH3)2*": "Al to 3 Al", "Cl*": "Cl to 1 Al"}, "along_the_path": {"before": {"eV_against_the_top_on_the_structures_mesh": -0.31, "parting_Al1–Cl10_Å": 2.31, "bonded": "Al to 2 Al; C to 1 Al; Cl to 1 Al"}, "top": {"eV_against_the_top_on_the_structures_mesh": 0.0, "parting_Al1–Cl10_Å": 3.43, "bonded": "Al to 3 Al; C to 1 Al; Cl to 1 Al"}, "after": {"eV_against_the_top_on_the_structures_mesh": -0.04, "parting_Al1–Cl10_Å": 3.47, "bonded": "Al to 3 Al; C to 1 Al; Cl to 1 Al"}}, "at_the_top": {"bonds_to_the_slab_Å": {"Al1–Al(s)": [2.62, 2.69, 2.78], "C2–Al(s)": [2.22], "Cl10–Al(s)": [2.23]}, "own_bonds_Å": {"Al1–C2": 2.07, "Al1–C6": 1.98}, "bader_charge_e": -0.94, "bader_charges_e": {"Al1": 1.39, "C2": -0.98, "C6": -0.7, "Cl10": -0.81}, "work_function_eV": {"the_layer_alone": 4.59, "with_it": 4.57}, "wavenumbers_cm-1": "94i 77 99 108 127 129 153 186 204 242 256 311 491 554 606 612 633 686 1167 1211 1355 1383 1396 1405 2925 2931 2970 2996 3024 3048", "to_the_nearest_spectators_Å": ["H3–C(l) 2.17", "Cl10–H(l) 2.58", "Al1–H(l) 2.85"], "structure_Å": "Al1 0.00 0.00 1.56; C2 -0.62 1.94 1.91; H3 -0.69 2.98 1.55; H4 -1.63 1.73 2.28; H5 0.08 2.06 2.76; C6 0.57 -0.59 3.36; H7 1.16 0.21 3.84; H8 1.16 -1.51 3.39; H9 -0.34 -0.75 3.97; Cl10 -3.41 0.11 1.85; Al(s) 1.72 0.01 -0.62; Al(s) -1.12 -1.16 -0.50; Al(s) -0.19 1.97 -0.26; Al(s) -4.03 0.11 -0.29; C(l) -0.80 5.11 1.94; H(l) -5.93 -0.15 2.38; H(l) 0.12 -2.80 2.07"}}, "notes": ["Al(CH3)2Cl* is bound differently on the clean face (Al to 2 Al; Cl to 1 Al), so the two faces' values are of unlike states.", "In RPBE the reactant lies above the free molecule at this structure, so barriers and rates from that state mean little there."], "doubts": ["Some of these results are doubtful; see the notes after them."], "notes_on_the_results": {"doubts": ["Al(CH3)2Cl*, with the layer, moves an atom of the slab by about 0.89 Å, so it doesn't simply lie on the face as that was cut.", "Al(CH3)2*, with the layer, moves an atom of the slab by about 0.97 Å, so it doesn't simply lie on the face as that was cut.", "Cl*, with the layer, moves an atom of the slab by about 0.89 Å, so it doesn't simply lie on the face as that was cut.", "The top, with the layer, moves an atom of the slab by about 0.97 Å, so it doesn't simply lie on the face as that was cut."]}, "run_times": ["a search for a fragment's layers with the learned potential PET-MAD (168 atoms): 4,429 s on 16 vCPUs (AMD EPYC).", "anneals by molecular dynamics, and relaxations with a learned potential, and not DFT (128 atoms): 102 s on one shared H100.", "relaxations with a learned potential, and not DFT (128 atoms): 1 s on one shared H100.", "rev-vdW-DF2 relaxation of a slab in our DFT code, 5 runs (128 atoms): 74 to 268 s each on 16 vCPUs (AMD EPYC).", "rev-vdW-DF2 single point on a slab in our DFT code, with a search for lower electronic states, 4 runs (128 to 138 atoms): 90 to 310 s each on 16 vCPUs (AMD EPYC, Intel Xeon).", "a search for a fragment's poses with the learned potential PET-MAD (98 atoms): 1,244 s on 16 vCPUs (AMD EPYC).", "a search for a step's saddles with the learned potential PET-MAD, 2 runs (98 to 138 atoms): 1,602 to 1,926 s each on 16 vCPUs (AMD EPYC).", "a search for a fragment's poses among spectators with the learned potential PET-MAD (138 atoms): 1,157 s on 16 vCPUs (AMD EPYC).", "rev-vdW-DF2 search for a saddle and its ends in our DFT code, with the learned potential PET-MAD choosing the steps (138 atoms): 1,140 s on 16 vCPUs (AMD EPYC).", "r²SCAN+rVV10 single point on a slab in our DFT code, with a search for lower electronic states, 2 runs (128 to 138 atoms): 290 to 405 s each on 16 vCPUs (Intel Xeon).", "optB88-vdW single point on a slab in our DFT code, with a search for lower electronic states, 2 runs (128 to 138 atoms): 42 to 71 s each on 16 vCPUs (AMD EPYC, Intel Xeon).", "RPBE single point on a slab in our DFT code, with a search for lower electronic states, 2 runs (128 to 138 atoms): 48 to 181 s each on 16 vCPUs (AMD EPYC, Intel Xeon).", "rev-vdW-DF2 force constants of an adsorbate by finite differences in our DFT code, 2 runs (138 atoms): 1,112 to 3,218 s each on 16 vCPUs (Intel Xeon)."]}